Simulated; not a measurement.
{"formula": "Ba2SrSeO6", "space_group": "Fm-3m", "property": "Seebeck coefficient against doping and temperature", "of": {"carriers": "holes"}, "method": {"name": "Boltzmann equation at a constant relaxation time, on r²SCAN's bands with spin–orbit coupling", "program": "The DFT code and BoltzTraP2 26.3.1", "known_error": "In our only tests with gaps over 1 eV in r²SCAN, on three oxides and TiCoSb, whose gaps reach 2.2 eV, it fell short of all 14 measured coefficients, typically by a third."}, "notes": ["BoltzTraP2 interpolated the bands from 44 k-points that symmetry leaves distinct, and misses further points near the edges by about 1 meV.", "Each mass is that of one parabolic band with as many holes and the same conductivity or Seebeck coefficient.", "While one sign of carrier conducts, the coefficient depends on how the relaxation time changes with energy, and not on its length. The second set of values has scattering in proportion to the density of states, which in doped crystals missed measurements by more, nearly always falling short, and sometimes had the wrong sign.", "Doping only moves the Fermi level in the static crystal's bands, which is crude at 10²¹ per cm³. Phonon drag and polarons are left out, and whether the crystal can be so doped or so heated isn't calculated.", "The remaining notes are on the crystal's structure and ground state.", "The gap in r²SCAN is typically 20 to 30% too narrow, by our tests."], "caution": "Some of these results are doubtful; see the notes after them.", "values": {"net_doping_per_cm3": [1e+18, 1e+19, 1e+20, 1e+21], "seebeck_coefficient_microvolt_per_K": {"300 K": [776, 578, 380, 191], "600 K": [838, 640, 442, 244], "900 K": [870, 671, 473, 274]}, "seebeck_coefficient_with_scattering_by_density_of_states_microvolt_per_K": {"300 K": [714, 516, 323, 158], "600 K": [810, 612, 414, 222], "900 K": [855, 657, 458, 262]}, "conductivity_over_relaxation_time_1e18_per_ohm_m_s": {"300 K": [0.0096, 0.096, 0.96, 9.4], "600 K": [0.0086, 0.086, 0.86, 8.4], "900 K": [0.0075, 0.075, 0.74, 7.3]}, "fermi_level_below_the_valence_band_top_eV": {"300 K": [-0.16, -0.1, -0.04, 0.03], "600 K": [-0.39, -0.27, -0.15, -0.02], "900 K": [-0.63, -0.45, -0.27, -0.08]}, "conductivity_mass_in_electron_masses": {"300 K": [2.9, 2.9, 2.9, 3.0], "600 K": [3.3, 3.3, 3.3, 3.3], "900 K": [3.8, 3.8, 3.8, 3.9]}, "seebeck_mass_in_electron_masses": {"300 K": [8.9, 8.9, 8.9, 8.8], "600 K": [7.2, 7.2, 7.2, 6.9], "900 K": [6.1, 6.1, 6.1, 5.9]}, "highest_power_factor_over_relaxation_time_1e10_W_per_m_K2_s": {"300 K": 34, "600 K": 50, "900 K": 55}, "doping_at_that_power_factor_per_cm3": {"300 K": 1e+21, "600 K": 1e+21, "900 K": 1e+21}, "seebeck_coefficient_at_that_power_factor_microvolt_per_K": {"300 K": 191, "600 K": 244, "900 K": 274}, "gap_of_these_bands_eV": 3.39}, "structure": {"cell": {"a": 8.379}, "sites": [["Ba", "8c", 0.25, 0.25, 0.25], ["Sr", "4a", 0, 0, 0], ["Se", "4b", 0.5, 0.5, 0.5], ["O", "24e", 0.2838, 0, 0]], "relaxed_in": "r²SCAN", "starting_structure": "a calculated one from the Materials Project"}, "ground_state": {"method": "r²SCAN", "program": "dft", "energy_above_hull_meV_per_atom": 0, "magnetic_order": "none"}, "notes_on_the_results": {"notes": ["The bands have a gap of 3.39 eV, against a gap of 3.40 eV without spin–orbit coupling.", "Within 0.3 eV of their top, the valence bands have maxima at Γ (one valley, shared by 2 bands) and at Γ (one valley, 0.02 eV lower).", "The highest power factor is sought among the dopings of 10¹⁷ to 10²¹ per cm³ that give the coefficient the carriers' own sign, and leave the Fermi level within 0.5 eV of the gap. At 300, 600 and 900 K it is still rising at one of those limits."]}, "run_times": {"this_property": ["r²SCAN+SOC single point with band energies, 2 runs (10 atoms, 4×4×4 k-mesh): 7 s (bands at 20 k-points) and 10 s (bands at 46 k-points) on 16 vCPUs (AMD EPYC).", "r²SCAN+SOC single point with band energies (10 atoms, 4×4×4 k-mesh, bands at 2 k-points): 11 s on 4 vCPUs (AMD EPYC).", "BoltzTraP2, band interpolation and Boltzmann transport (10 atoms, 8 bands, 44 irreducible k-points): 5 s on 4 vCPUs (AMD EPYC).", "BoltzTraP2, band interpolation and search for valleys (10 atoms, 8 bands, 44 irreducible k-points): 2 s on 4 vCPUs (AMD EPYC).", "Together these used 5.7 vCPU-minutes."]}}